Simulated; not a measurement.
{"formula": "GeSb", "space_group": "C2/m", "property": "Bader charges", "method": {"name": "r²SCAN+rVV10, with Bader's analysis of the density", "program": "our DFT code", "known_error": "In our tests on over 100 crystals, our DFT code's and VASP's mean charges of an element differed by 0.01 e in the median, and by about 0.3 e at most, in perchlorates, where our DFT code's match a calculation with all the electrons."}, "notes": ["Sites are numbered by element in the order of the structure's list, and are given only where an element's atoms differ by 0.05 e or more.", "A Bader charge is not an oxidation state: in a salt it's usually smaller, and in an alloy it also counts how the atoms share the space.", "Our own script averages the atoms' charges, and gives any maximum of the density on a bond between two like atoms of a non-metal or metalloid to those atoms.", "The values leave out spin–orbit coupling."], "caution": "The crystal's structure or ground state is in some doubt; see the notes after the results.", "values": {"mean_charges_e": {"Ge": -0.07, "Sb": 0.07}, "charges_of_unlike_sites_e": {"Sb1": 0.04, "Sb2": 0.05, "Sb3": 0.12}, "mean_basin_volumes_Å3": {"Ge": 23.7, "Sb": 32.6}}, "structure": {"cell": {"a": 16.386, "b": 4.131, "c": 10.156, "beta": 100.24}, "sites": [["Ge", "4i", 0.0643, 0, 0.0836], ["Ge", "4i", 0.2602, 0, 0.7117], ["Ge", "4i", 0.3724, 0, 0.5821], ["Sb", "4i", 0.0288, 0, 0.332], ["Sb", "4i", 0.3408, 0, 0.9622], ["Sb", "4i", 0.3441, 0, 0.316]], "relaxed_in": "r²SCAN+rVV10", "starting_structure": "a calculated one from the Alexandria database"}, "ground_state": {"method": "r²SCAN+rVV10", "program": "our DFT code", "energy_above_hull_meV_per_atom": 53, "magnetic_order": "none"}, "notes_on_the_results": {"notes": ["The remaining notes are on the crystal's structure and ground state.", "Learned potentials relaxed some other structures of this formula and put them higher, and DFT didn't calculate them, so one may still be lower.", "In r²SCAN+rVV10, a gap as narrow as this crystal's is often half the real one, or less."]}, "run_times": {"this_property": ["Our DFT code, r²SCAN+rVV10 single point with Bader charges (12 atoms, 120 k-points): 15 s on 16 vCPUs (AMD EPYC)."]}}